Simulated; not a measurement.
{"formula": "Si3N4", "space_group": "P6_3/m", "property": "a dopant's or impurity's charge states, levels and formation energy", "of": {"defect": "Gd on Si's site"}, "series": ["Guests on Si's site in Si3N4 (P6_3/m)", "Gd on Si's site in different crystals"], "results": {"r²SCAN": {"method": {"name": "r²SCAN supercell at one k-point, searched from several starting structures in PBEsol, corrected for its size, and set against HSE06's band edges, with the energies of the states that are stable or nearly so from a larger supercell of 168 atoms, with the 4f electrons of Gd held in the core, as many as Gd³⁺ has", "program": "VASP 6.6.1 for the supercells and the alignment of the band edges, and our DFT code for the host's permittivities, gap in HSE06 and competing phases, with our own scripts for the search, the relaxations and the size correction", "known_error": "As it's run here, 23 levels of single acceptors were 0.20 eV from measured ones on average, or 48% of their mean depth, and mostly too deep. It gave no value for 1 more, which may be the harder ones. The tests of the method as it's run here weren't blind: the calculation, and our rules for which values count, were refined after results on those cases had been seen, though nothing was fitted to them. With earlier builds and no larger supercell, a blind test missed our pass mark on 15 acceptors, whose depths were 0.20 eV from measured ones on average (75% of the mean depth), and mostly too large. Any level at which the 4f shell of Gd gains or loses an electron is missing, and so is any charge that needs one. Formation energies were checked only for 8 interstitial 3d metals in Si, and were 0.43 eV (16%) from measured ones on average, and mostly too low.", "formation_energies": "They are VASP's, all raised by 0.17 eV, which is our DFT code's difference from it on single points at a charge of −1, each with its own elements. That is because VASP's PAW files here are lighter."}, "values": {"host_band_gap_in_HSE06_eV": 5.77, "stable_charges": [0, -1], "further_charges_may_be_stable": true, "transition_levels": [{"charges": "0/-1", "above_valence_band_eV": 1.27, "below_conduction_band_eV": 4.5}], "formation_energy_with_fermi_level_at_valence_band_top_eV": {"0": 5.34, "-1": 6.62, "-2": 12.5, "-3": 18.21}, "formation_energy_with_fermi_level_in_mid_gap_eV": 3.73, "growth_for_these_energies": {"favours_the_defect": "most", "chemical_potentials_from_elements_at_0_K_eV": {"Gd": -3.13, "Si": -1.6}, "in_equilibrium_with": ["N₂ gas at 1000 K and 1 bar", "solid Gd₃Si₆N₁₁ (structure by analogy)"]}, "unpaired_electrons_outside_4f_shells": {"0": 1, "-1": 0}, "capture_of_a_carrier": {"charge_before": 0, "captures": "electron", "zero_phonon_line_eV": 4.5, "relaxation_energy_eV": 1.51, "mean_phonon_energy_meV": null, "huang_rhys_factor": null, "classical_barrier_to_nonradiative_capture_eV": null, "emission_peak_if_radiative_eV": 2.99, "emission_width_at_300_K_eV": null}}, "bader_charges": {"method": "Bader's partition of r²SCAN's density in our DFT code, on VASP's structures and spins, in units of e. They are usually much smaller than formal charges.", "by_the_cell's_charge": {"+2": {"guest": 2.03, "atom_that_it_replaces": 3.22, "nearest_neighbours": [{"element": "N", "count": 5, "mean_charge": -2.21, "in_the_perfect_crystal": -2.41}]}, "+1": {"guest": 2.01, "atom_that_it_replaces": 3.22, "nearest_neighbours": [{"element": "N", "count": 4, "mean_charge": -2.28, "in_the_perfect_crystal": -2.41}]}, "0": {"guest": 2.0, "atom_that_it_replaces": 3.22, "nearest_neighbours": [{"element": "N", "count": 4, "mean_charge": -2.29, "in_the_perfect_crystal": -2.41}]}, "−1": {"guest": 1.94, "atom_that_it_replaces": 3.22, "nearest_neighbours": [{"element": "N", "count": 4, "mean_charge": -2.29, "in_the_perfect_crystal": -2.41}]}}}, "second_code": {"method": "Our DFT code repeated the stable states in r²SCAN as single points on VASP's structures and spins, with its own PAW files and its own energies of the elements. It then searched each for a lower electronic state, with the spin free and the atoms held. The structures, the band edges, any change in a larger supercell and any hydrogen-like estimate are taken from the first calculation, so those aren't checked.", "levels_above_valence_band": {"(0/−1)": {"VASP_eV": 1.27, "dft_eV": 1.26, "difference_as_percent_of_the_gap": -0.2}}, "formation_energy_from_the_elements_in_mid_gap": {"VASP_eV": 2.03, "dft_eV": 2.21, "difference_as_percent": 8.6}, "search_by_charge": {"+2": "It found no state more than 0.05 eV lower.", "+1": "It found no state more than 0.05 eV lower.", "0": "It found no state more than 0.05 eV lower.", "−1": "It found no state more than 0.05 eV lower."}}, "g0w0": {"method": "Our DFT code ran G₀W₀ from r²SCAN, without spin–orbit coupling, on the host's own cell, with a k-mesh of 5×2×2, and on the defect's closed shells, with the supercell's 84 sites and one k-point. A closed shell's quasiparticle gives the level with the atoms held, and our own code corrects that for the cell's size, taking its charge as a point. VASP's energy of the relaxation that follows is added where an electron leaves, and subtracted where one arrives. A level that takes several electrons at once is the mean of its steps. These levels weren't converged in the cell's size or checked against measurements, and a d or f level can depend strongly on the functional from which G₀W₀ starts.", "host's_gap_eV": 6.63, "levels": {"(0/−1)": {"r²SCAN's_level_as_percent_of_HSE06's_gap": 22, "G₀W₀'s_level_above_its_valence_band_eV": 1.13, "as_percent_of_its_gap": 17, "steps": [{"from_charge": -1, "to_charge": 0, "G₀W₀'s_level_with_the_atoms_held_eV": 0.44, "r²SCAN's_relaxation_energy_eV": 0.82, "change_in_a_larger_supercell_eV": -0.14}]}}}}, "HSE06": {"method": {"name": "HSE06 supercell at one k-point, with the atoms relaxed from where r²SCAN left them after a search in PBEsol, and corrected for its size, with r²SCAN's changes of energy in a larger supercell of 168 atoms, with the 4f electrons of Gd held in the core, as many as Gd³⁺ has", "program": "Our DFT code, after the semilocal runs in VASP 6.6.1, with our own scripts for the search, the relaxations and the size correction", "known_error": "As it's run here, 22 levels of single acceptors were 0.12 eV from measured ones on average, or 29% of their mean depth. It gave no value for 2 more, which may be the harder ones. The tests of the method as it's run here weren't blind: the calculation, and our rules for which values count, were refined after results on those cases had been seen, though nothing was fitted to them. Any level at which the 4f shell of Gd gains or loses an electron is missing, and so is any charge that needs one."}, "values": {"host_band_gap_eV": 5.77, "stable_charges": null, "transition_levels": [{"charges": "+1/0", "above_valence_band_eV": null, "below_conduction_band_eV": null}, {"charges": "0/-1", "above_valence_band_eV": 0.99, "below_conduction_band_eV": 4.78}, {"charges": "-1/-3", "above_valence_band_eV": 5.73, "below_conduction_band_eV": 0.04}], "capture_of_a_carrier": {"charge_before": 0, "captures": "electron", "zero_phonon_line_eV": 4.78, "relaxation_energy_eV": 1.66, "mean_phonon_energy_meV": null, "huang_rhys_factor": null, "classical_barrier_to_nonradiative_capture_eV": null, "emission_peak_if_radiative_eV": 3.11, "emission_width_at_300_K_eV": null}}}, "DD-RSH-CAM": {"method": {"name": "DD-RSH-CAM supercell at one k-point, with the atoms relaxed from where r²SCAN left them after a search in PBEsol, and corrected for its size, with r²SCAN's changes of energy in a larger supercell of 168 atoms, with the 4f electrons of Gd held in the core, as many as Gd³⁺ has", "program": "Our DFT code, after the semilocal runs in VASP 6.6.1, with our own scripts for the search, the relaxations and the size correction", "known_error": "As it's run here, 20 levels of single acceptors were 0.53 eV from measured ones on average, or 122% of their mean depth, and mostly too deep. We count that as a miss. It gave no value for 4 more, which may be the harder ones. The tests of the method as it's run here weren't blind: the calculation, and our rules for which values count, were refined after results on those cases had been seen, though nothing was fitted to them. Any level at which the 4f shell of Gd gains or loses an electron is missing, and so is any charge that needs one."}, "values": {"host_band_gap_eV": 6.87, "stable_charges": null, "transition_levels": [{"charges": "+1/0", "above_valence_band_eV": null, "below_conduction_band_eV": null}, {"charges": "0/-1", "above_valence_band_eV": 1.6, "below_conduction_band_eV": 5.28}, {"charges": "-1/-3", "above_valence_band_eV": 6.46, "below_conduction_band_eV": 0.42}], "capture_of_a_carrier": {"charge_before": 0, "captures": "electron", "zero_phonon_line_eV": 5.28, "relaxation_energy_eV": 1.93, "mean_phonon_energy_meV": null, "huang_rhys_factor": null, "classical_barrier_to_nonradiative_capture_eV": null, "emission_peak_if_radiative_eV": 3.35, "emission_width_at_300_K_eV": null}}}}, "agreement": "This defect has no settled list of stable charges in HSE06 or DD-RSH-CAM, so the functionals aren't compared on those, or on whether it has donor or acceptor levels. Of the levels that can be compared, (0/−1) differs most: r²SCAN, HSE06 and DD-RSH-CAM put it 22%, 17% and 23% of the way up their gaps, and differ by 6% of the gap. Levels that aren't settled in HSE06 and DD-RSH-CAM are left out of this comparison, and may differ more. These results aren't independent: the hybrids start from r²SCAN's structures and spins, or from each other's, and try no other charge, and r²SCAN takes HSE06's band edges.", "formation_energy_from_the_elements_in_mid_gap": {"about": "The guest comes from its element at 0 K, and any atom that it replaces returns to its own, so no compound limits their chemical potentials. The Fermi level is in the middle of HSE06's gap, and each method has its own lowest charge there. The elements have r²SCAN's structures and magnetic orders in each method, but for weak moments and moves worth under 0.05 eV, and any change that r²SCAN found in a larger supercell is added in each. Unless it's noted otherwise, the r²SCAN and rev-vdW-DF2 values are VASP's, shifted by our DFT code's difference from it on single points in r²SCAN. The HSE06 value comes from the same code and supercells as its levels, with no dispersion forces. The rev-vdW-DF2 value comes from single points in VASP on r²SCAN's structures and spins, at each charge within 0.5 eV of the lowest in r²SCAN. HSE06's and rev-vdW-DF2's formation energies haven't been checked against measurements. The 4f electrons of Gd are held in the core, in the metal too, which may move all these values alike by some tenths of an eV.", "r²SCAN": {"program": "VASP, shifted towards our DFT code", "charge": -1, "energy_eV": 2.21}, "HSE06": {"program": "our DFT code", "charge": -1, "energy_eV": 2.21, "by_charge_with_fermi_level_at_valence_band_top_eV": {"0": 4.1, "−1": 5.09, "−3": 16.55}}, "rev-vdW-DF2": {"program": "VASP, shifted towards our DFT code", "charge": -1, "energy_eV": 2.39}, "agreement": {"on_the_sign": "they agree", "spread_eV": 0.18, "spread_as_percent_of_the_mean_size": 8}}, "explaining_quantities": {"about": "These are for the first supercell, and the charges that came out stable, except those whose energy is only an estimate. Each functional relaxes from the last one's structure, and stops once it's predicted to gain under 8 meV more (16 in r²SCAN, after its first step), so distances may be a few hundredths of an Å off its own minimum, or still the last one's. One k-point can split bonds that should be equal, by as much as 6% for a soft centre in a narrow gap, and so a splitting of that size doesn't show a real distortion. A guest's move off its site may be false too. Orbitals are Kohn–Sham ones at the supercell's one k-point, which misses the band edges, and count from that functional's own valence-band top with no correction for the cell's charge, so they aren't transition levels. The nearest atoms needn't all be bonded.", "host_band_edges_on_r²SCAN's_structure_with_the_mean_potentials_aligned": {"r²SCAN": {"valence_band_top_eV": 0.0, "conduction_band_bottom_eV": 4.98}, "HSE06": {"valence_band_top_eV": -0.69, "conduction_band_bottom_eV": 5.08}}, "host_static_permittivity_in_r²SCAN_principal_values": [7.8, 7.8, 7.8], "r²SCAN": {"moments_and_shares": "within VASP's atomic spheres", "nearest_atoms_of_the_replaced_atom_Å": {"N": [1.73, 1.73, 1.74, 1.74]}, "by_charge": {"+2": {"is_settled": false, "nearest_atoms_Å": {"N": [2.23, 2.34, 2.36, 2.45, 2.72]}, "guest_off_its_site_Å": 2.26, "largest_move_of_a_host_atom_Å": 0.32, "the_cell's_moment_μB": 3, "moment_on_the_guest_μB": -0.02, "highest_filled_orbital": {"eV": -0.26, "percent_on_the_guest": 4}, "lowest_empty_orbital": {"eV": 0.12, "percent_on_the_guest": 1}}, "+1": {"is_settled": false, "nearest_atoms_Å": {"N": [2.22, 2.29, 2.3, 2.45]}, "guest_off_its_site_Å": 2.15, "largest_move_of_a_host_atom_Å": 0.3, "the_cell's_moment_μB": 2, "moment_on_the_guest_μB": 0.0, "highest_filled_orbital": {"eV": -0.03, "percent_on_the_guest": 1}, "lowest_empty_orbital": {"eV": 0.54, "percent_on_the_guest": 0}}, "0": {"nearest_atoms_Å": {"N": [2.21, 2.28, 2.29, 2.45]}, "guest_off_its_site_Å": 2.15, "largest_move_of_a_host_atom_Å": 0.33, "the_cell's_moment_μB": 1, "moment_on_the_guest_μB": 0.0, "highest_filled_orbital": {"eV": 0.13, "percent_on_the_guest": 1}, "lowest_empty_orbital": {"eV": 1.47, "percent_on_the_guest": 0}}, "-1": {"nearest_atoms_Å": {"N": [2.13, 2.13, 2.14, 2.15]}, "guest_off_its_site_Å": 0.18, "largest_move_of_a_host_atom_Å": 0.48, "the_cell's_moment_μB": 0, "highest_filled_orbital": {"eV": 0.01, "percent_on_the_guest": 5}, "lowest_empty_orbital": {"eV": 5.04, "percent_on_the_guest": 43}}}}, "HSE06": {"moments_and_shares": "Hirshfeld's and Voronoi's, in our DFT code", "nearest_atoms_of_the_replaced_atom_Å": {"N": [1.73, 1.73, 1.74, 1.74]}, "by_charge": {"+1": {"is_settled": false, "nearest_atoms_Å": {"N": [2.24, 2.3, 2.3, 2.44, 2.79]}, "guest_off_its_site_Å": 2.17, "largest_move_of_a_host_atom_Å": 0.31, "the_cell's_moment_μB": 2, "moment_on_the_guest_μB": 0.0, "highest_filled_orbital": {"eV": 0.0, "percent_on_the_guest": 1}, "lowest_empty_orbital": {"eV": 1.51, "percent_on_the_guest": 0}}, "0": {"is_settled": false, "nearest_atoms_Å": {"N": [2.22, 2.29, 2.29, 2.45]}, "guest_off_its_site_Å": 2.17, "largest_move_of_a_host_atom_Å": 0.34, "the_cell's_moment_μB": 1, "moment_on_the_guest_μB": 0.0, "highest_filled_orbital": {"eV": 0.05, "percent_on_the_guest": 0}, "lowest_empty_orbital": {"eV": 2.46, "percent_on_the_guest": 0}}, "-1": {"is_settled": false, "nearest_atoms_Å": {"N": [2.12, 2.12, 2.12, 2.13]}, "guest_off_its_site_Å": 0.18, "largest_move_of_a_host_atom_Å": 0.47, "the_cell's_moment_μB": 0, "highest_filled_orbital": {"eV": -0.05, "percent_on_the_guest": 1}, "lowest_empty_orbital": {"eV": 5.88, "percent_on_the_guest": 13}}, "-3": {"is_settled": false, "nearest_atoms_Å": {"N": [2.12, 2.13, 2.13, 2.2, 2.52]}, "guest_off_its_site_Å": 0.26, "largest_move_of_a_host_atom_Å": 0.55, "the_cell's_moment_μB": 0, "highest_filled_orbital": {"eV": 2.6, "percent_on_the_guest": 1}, "lowest_empty_orbital": {"eV": 5.83, "percent_on_the_guest": 13}}}}, "DD-RSH-CAM": {"moments_and_shares": "Hirshfeld's and Voronoi's, in our DFT code", "nearest_atoms_of_the_replaced_atom_Å": {"N": [1.73, 1.74, 1.74, 1.74]}, "by_charge": {"+2": {"is_settled": false, "nearest_atoms_Å": {"N": [2.25, 2.32, 2.45, 2.46, 2.69, 2.79]}, "guest_off_its_site_Å": 2.28, "largest_move_of_a_host_atom_Å": 0.38, "the_cell's_moment_μB": 3, "moment_on_the_guest_μB": 0.01, "highest_filled_orbital": {"eV": -0.23, "percent_on_the_guest": 1}, "lowest_empty_orbital": {"eV": 2.71, "percent_on_the_guest": 1}}, "+1": {"is_settled": false, "nearest_atoms_Å": {"N": [2.23, 2.3, 2.3, 2.43]}, "guest_off_its_site_Å": 2.16, "largest_move_of_a_host_atom_Å": 0.31, "the_cell's_moment_μB": 2, "moment_on_the_guest_μB": 0.0, "highest_filled_orbital": {"eV": -0.06, "percent_on_the_guest": 1}, "lowest_empty_orbital": {"eV": 2.93, "percent_on_the_guest": 0}}, "0": {"is_settled": false, "nearest_atoms_Å": {"N": [2.22, 2.3, 2.3, 2.45]}, "guest_off_its_site_Å": 2.16, "largest_move_of_a_host_atom_Å": 0.34, "the_cell's_moment_μB": 1, "moment_on_the_guest_μB": 0.0, "highest_filled_orbital": {"eV": 0.04, "percent_on_the_guest": 1}, "lowest_empty_orbital": {"eV": 3.96, "percent_on_the_guest": 0}}, "-1": {"is_settled": false, "nearest_atoms_Å": {"N": [2.13, 2.13, 2.13, 2.14]}, "guest_off_its_site_Å": 0.17, "largest_move_of_a_host_atom_Å": 0.48, "the_cell's_moment_μB": 0, "highest_filled_orbital": {"eV": -0.04, "percent_on_the_guest": 1}, "lowest_empty_orbital": {"eV": 6.97, "percent_on_the_guest": 14}}, "-3": {"is_settled": false, "nearest_atoms_Å": {"N": [2.14, 2.14, 2.15, 2.2, 2.55]}, "guest_off_its_site_Å": 0.25, "largest_move_of_a_host_atom_Å": 0.56, "the_cell's_moment_μB": 0, "highest_filled_orbital": {"eV": 2.85, "percent_on_the_guest": 1}, "lowest_empty_orbital": {"eV": 6.93, "percent_on_the_guest": 14}}}}}, "structure": {"host": {"relaxed_in": "r²SCAN", "relaxed_by": "our DFT code", "cell": {"a": 7.606, "c": 2.906}, "sites": [["Si", "6h", 0.1754, 0.406, 0.25], ["N", "2c", "1/3", "2/3", 0.25], ["N", "6h", 0.3303, 0.2991, 0.25]], "starting_structure": "a measured one from the Crystallography Open Database"}, "defect_in_r²SCAN": {"supercell_vectors_Å": [[3.803, -6.587, 5.812], [-7.606, 0.0, 5.812], [-3.803, -6.587, -5.812]], "the_16_nearest_atoms_from_the_guest_by_charge_Å": {"+2, not settled": [["N", 1.56, 1.59, 0.03], ["N", -1.01, 1.47, -1.52], ["N", -0.99, 1.45, 1.58], ["N", -2.44, -0.25, 0.02], ["N", 1.03, -2.51, 0.02], ["N", 2.38, -0.61, -1.41], ["N", 2.37, -0.62, 1.48], ["Si", 2.33, 1.18, -1.41], ["Si", 2.53, -1.59, 0.03], ["Si", 2.34, 1.17, 1.46], ["Si", -2.52, 0.71, -1.48], ["Si", -2.26, -2.0, 0.01], ["N", -1.32, -2.32, -1.43], ["Si", -2.53, 0.71, 1.51], ["N", -1.32, -2.31, 1.45], ["Si", 0.25, -3.11, -1.44]], "+1, not settled": [["N", 1.62, 1.52, 0.02], ["N", -0.97, 1.36, 1.57], ["N", -0.99, 1.39, -1.53], ["N", -2.42, -0.34, 0.01], ["N", 1.04, -2.62, 0.02], ["N", 2.39, -0.71, -1.41], ["N", 2.4, -0.72, 1.48], ["Si", -2.47, 0.62, -1.5], ["Si", 2.36, 1.08, -1.42], ["Si", -2.46, 0.62, 1.53], ["Si", 2.37, 1.07, 1.46], ["Si", 2.54, -1.68, 0.03], ["Si", -2.24, -2.09, 0.01], ["N", -1.31, -2.43, -1.43], ["N", -1.31, -2.42, 1.45], ["Si", -0.17, 2.07, -2.81]], "0": [["N", 1.65, 1.47, 0.03], ["N", -0.95, 1.34, 1.58], ["N", -0.98, 1.37, -1.55], ["N", -2.43, -0.34, 0.01], ["N", 1.04, -2.61, 0.02], ["N", 2.4, -0.72, -1.42], ["N", 2.42, -0.73, 1.48], ["Si", -2.47, 0.62, -1.5], ["Si", -2.46, 0.62, 1.53], ["Si", 2.37, 1.07, -1.42], ["Si", 2.38, 1.06, 1.47], ["Si", 2.55, -1.68, 0.03], ["Si", -2.24, -2.09, 0.01], ["N", -1.31, -2.42, -1.43], ["N", -1.31, -2.42, 1.46], ["Si", -0.16, 2.08, -2.81]], "-1": [["N", -0.88, -0.58, 1.85], ["N", -0.88, -0.56, -1.86], ["N", 0.44, 2.1, 0.01], ["N", 2.0, -0.79, -0.01], ["N", -2.32, 1.68, 0.0], ["Si", 0.15, -0.04, 3.01], ["Si", 0.15, -0.01, -3.02], ["Si", -1.01, 2.88, 0.0], ["Si", -2.16, -1.57, 1.54], ["Si", -2.15, -1.57, -1.56], ["N", -2.0, -2.43, -0.01], ["Si", 2.03, 2.51, -0.01], ["Si", 2.67, -1.17, 1.46], ["Si", 2.66, -1.17, -1.48], ["N", 0.35, 1.67, 2.91], ["N", 0.39, 1.71, -2.89]]}}}, "notes": {"on all the methods": ["Charges from +3 to −3 were calculated, in a supercell of 84 atoms whose images lie 9.6 Å apart. There, at one mean-value k-point, away from Γ, VASP relaxed 116 defect structures with PBEsol, and then, with r²SCAN, the best at each charge that the defect held. A relaxation stops, often at its first step in the second functional, once it is predicted to gain under 4 meV more in the first or 8 meV in the second (16 after its first step), and that gain is counted. One that runs out of steps may have up to 50 meV left. The size correction (after Kumagai and Oba) uses a static permittivity of 7.7 to 7.8 by axis. Of the structures in PBEsol, 64 began from random distortions, at charges of +2, +1, 0, −1, −2 and −3. Where PBEsol left other forms near the best there, the lowest few were relaxed in r²SCAN too. Last, five in PBEsol began from the best structure of a nearby charge. That stage, with its finds carried to nearby charges, lowered the first supercell's own state by 0.26 eV at −3.", "Only the nearest neighbours are listed, so longer bonds may be left out.", "Every value leaves out spin–orbit coupling, which in r²SCAN hardly changes the host's gap.", "The host was relaxed with its symmetry kept. On a coarser k-mesh that both codes took, VASP's gap with the supercell's PAW files differs from our DFT code's in HSE06 by −0.003 eV (−0.1%), and in DD-RSH-CAM by +0.005 eV (+0.1%).", "DD-RSH-CAM's share of exact exchange comes from the electronic permittivity in r²SCAN, and wasn't made self-consistent. Fitted to the screening in the random-phase approximation on r²SCAN's bands, its inverse range is 1.46 Å⁻¹.", "The search can still miss a lower structure. In 91 settled defects of a random sample, twelve further random starting structures at each charge that they held lowered the least energy at some Fermi level by over 0.1 eV in 11, in r²SCAN's first supercell. The median of those falls was 0.4 eV (17% of the gap), and the largest 1.9 eV. Counting unstable charges too, 27 of 424 states fell by over 0.1 eV. This record's values include no such further random structures.", "At a charge of −3, the stage with random starts replaced the search's earlier state, for a gain of under 0.5 eV. That earlier state didn't go on to any larger supercell or hybrid, where it could be the lower. ", "To scale any error here, 0.1 eV is 1.7% of this crystal's gap in HSE06. The tests and other runs of ours that the methods' notes cite mostly used earlier builds of the programs."], "on r²SCAN": ["Aligned by the mean electrostatic potential, HSE06's valence-band top lies 0.69 eV below r²SCAN's, and its conduction-band bottom 0.10 eV above r²SCAN's, whose gap is 4.98 eV with the supercell's settings. Unless it is said below, a deep level stays put while those edges move, so its depth changes by that edge's shift.", "With r²SCAN, VASP also relaxed the states that are stable or nearly so in a larger supercell, of 168 atoms whose images lie 13.2 Å apart, and corrected them likewise. That changed their energies by +0.11 eV at +1, +0.05 eV at 0, −0.08 eV at −1, −0.08 eV at −2 and +0.10 eV at −3. One more state was run in that cell, but at a charge of +2, a carrier that was held in the first cell didn't stay localised there by our test, which can be too strict, so its energy is less sure. The results include those changes, while the structures and the relaxation that follows a capture are the first cell's. Any other charge takes the change of the nearest one that was repeated. Counting from the valence-band top, the first cell alone gave (+2/+1) at 0.13 eV; (+1/0) at 0.64 eV; (0/−1) at 1.41 eV; (−1/−3) at 5.71 eV. Not all of that is settled. A still larger cell might move (0/−1) by up to as much again, either way.", "At a charge of −1, it has 4 N at 2.14 Å, where Si had 4 N at 1.73 Å. At a charge of 0, with one unpaired electron and 71% of the atoms' spin on one N, it has 4 N at 2.21 to 2.45 Å, where Si had 4 N at 1.73 Å (of which 1 N is now 3.96 Å away), and lies 2.2 Å off the site. At a charge of +1, with two unpaired electrons and 63% of the atoms' spin on one N, it has 4 N at 2.22 to 2.45 Å, where Si had 4 N at 1.73 Å (of which 1 N is now 4.10 Å away), and lies 2.2 Å off the site. At a charge of +2, with three unpaired electrons and 42% of the atoms' spin on one N, it has 5 N at 2.23 to 2.72 Å, where Si had 4 N at 1.73 Å (of which 1 N is now 4.20 Å away), and lies 2.3 Å off the site.", "At a charge of 0 the defect can capture an electron from the conduction-band bottom, which frees 4.50 eV. The atoms then rearrange, by 26.2 amu^½ Å in mass-weighted distance, and give 1.51 eV to phonons, so the emission peaks at 2.99 eV. Of that relaxation, 0.34 eV is the correction for the cell's size, mostly for the ions' polarisation beyond it. The motion and its forces are only those within the cell. An atom moves by 1.5 Å or more, even to the nearest copy of the final structure. Any error in HSE06's gap passes into these energies. So this capture's relaxation probably includes a step from one well to another, which one pair of parabolas doesn't describe, and no phonon energy, Huang–Rhys factor, barrier or width is given. This isn't the light of a transition within Gd's own d or f shells, which wasn't calculated. The electron is taken from its band's edge, though by this method it first traps itself in this crystal, by perhaps 0.28 eV, which would lower the zero-phonon line by as much. In our tests of an earlier version of this method in GaN, emission peaks were 0.15 to 0.9 eV too low, or 4 to 26% of its gap.", "The 4f electrons of Gd are held in the core, so any band edge, level or trapping that they would bring is left out.", "At a charge of +2 the last hole lies on the host, is repelled by the defect, and is bound by less than the valence-band top moves from r²SCAN to HSE06, so that charge isn't counted. At a charge of +1, but for the move of the valence-band top to HSE06's, holes are bound hardly more deeply than in the perfect crystal, if at all, and may lie on the host. So that charge isn't counted. Whether a charge more positive than 0 is stable isn't known, since that turns on an energy that this method can't give.", "These numbers aren't settled, and are only for information. With the Fermi level at the valence-band top, the formation energy came out at 6.33 eV at a charge of +3, 4.63 eV at +2 and 4.76 eV at +1. Counted from the valence-band top, the runs put the level (+2/+1) at 0.13 eV and the level (+1/0) at 0.59 eV.", "N₂ is taken as no richer than at 1000 K and 1 bar, and all else is at 0 K.", "The supercell's shape and volume were held, and the strain around this Gd reaches its images, so the formation energies may be too high or too low.", "The size correction reaches 1.8 eV in the first supercell, so the energy at a charge of −3 is less sure. HSE06 often makes so wide a gap too narrow, by a few tenths of an eV or, in the widest, by over 2 eV, so levels may lie further from one edge or both than is given, and one just inside the true gap may be missed. The edges' error also passes into the formation energies of charged states, and of those with a shallow or localised carrier.", "The search was cut short on the side of more negative charges, so one that isn't counted may be stable near the conduction band.", "The chemical potentials rest on energies at 0 K in r²SCAN, by our DFT code, of the elements, the host and any competing phases, each relaxed within its symmetry and searched for lower magnetic states in small cells. Those phases were picked from lists of known and predicted crystals by earlier calculations and learned potentials' estimates, so one may have been missed. Unmeasured cells that seem to be only the host with a little of the guest weren't counted.", "The potentials depend on a compound of which our lists have no measured structure. If it isn't really so stable, the defect would usually cost less.", "In our DFT code's runs too the 4f electrons of Gd were held in the core, which can put a potential that is counted from the metal some tenths of an eV off.", "At a charge of 0, +1 and +2 it has moved so far that it is really an interstitial beside a vacancy."], "on HSE06": ["Our DFT code then relaxed the perfect cell and seven of the defect's structures in HSE06, on the same lattice. The perfect cell's atoms hardly moved. The valence-band top and the gap of 5.77 eV are HSE06's by our DFT code for the crystal's own cell, whose atoms were relaxed likewise, but on a k-mesh and with its symmetry kept. That hardly changed the gap.", "The study in r²SCAN has these doubts. At a charge of +2 the last hole lies on the host, is repelled by the defect, and is bound by less than the valence-band top moves from r²SCAN to HSE06, so that charge isn't counted. At a charge of +1, but for the move of the valence-band top to HSE06's, holes are bound hardly more deeply than in the perfect crystal, if at all, and may lie on the host. So that charge isn't counted. Whether a charge more positive than 0 is stable isn't known, since that turns on an energy that this method can't give. The hybrid started only from its structures, so a level beside a charge of +1 isn't settled here either.", "At each structure's end our DFT code searched for a lower electronic state, with the net spin free. The atoms were held in that search, so it can miss a state that is lower only once they have moved. For the states that count it found none more than 0.03 eV lower.", "With r²SCAN, VASP also relaxed the states that are stable or nearly so in a larger supercell, of 168 atoms whose images lie 13.2 Å apart, and corrected them likewise. That changed their energies by +0.11 eV at +1, +0.05 eV at 0, −0.08 eV at −1, −0.08 eV at −2 and +0.10 eV at −3. One more state was run in that cell, but at a charge of +2, a carrier that was held in the first cell didn't stay localised there by our test, which can be too strict, so its energy is less sure. HSE06 wasn't run in that cell, and its energies at those charges are given the same changes. A still larger cell might move a level by up to as much again, either way. Any other charge takes the change of the nearest one that was repeated.", "As the Fermi level rises through the gap, the defect's charge seems to go from +1 to 0, then −1, then −3. (+1/0) isn't settled, and came out 0.37 eV above the valence-band top and 5.40 eV below the conduction-band bottom. (0/−1) lies 0.99 eV above the valence-band top and 4.78 eV below the conduction-band bottom. (−1/−3) lies 5.73 eV above the valence-band top and 0.04 eV below the conduction-band bottom. It takes more than one electron at once (negative U), and there the charge −2 lies 0.14 eV higher.", "Counting from the valence-band top, the study from r²SCAN's energies, in the same gap, has (+2/+1) at 0.13 eV; (+1/0) at 0.59 eV; (0/−1) at 1.27 eV. Not all of that study's levels are settled.", "At a charge of −1, it has 4 N at 2.12 Å, where Si had 4 N at 1.73 Å. At a charge of 0, with one unpaired electron and 68% of the atoms' spin on one N, it has 4 N at 2.22 to 2.45 Å, where Si had 4 N at 1.73 Å (of which 1 N is now 3.96 Å away), and lies 2.2 Å off the site. At a charge of +1, with two unpaired electrons and 67% of the atoms' spin on one N, it has 4 N at 2.24 to 2.44 Å, where Si had 4 N at 1.73 Å (of which 1 N is now 4.14 Å away), and lies 2.2 Å off the site. At a charge of −3, it has 5 N at 2.12 to 2.52 Å, where Si had 4 N at 1.73 Å, and lies 0.3 Å off the site.", "The defect's own relaxation in HSE06 gained 0.05 eV at +3, 0.13 eV at +2, 0.02 eV at +1, 0.01 eV at 0, 0.01 eV at −1, 0.01 eV at −2 and 0.01 eV at −3.", "At a charge of 0 the defect can capture an electron from the conduction-band bottom, which frees 4.78 eV. The atoms then rearrange, by 26.4 amu^½ Å in mass-weighted distance, and give 1.66 eV to phonons, so the emission peaks at 3.11 eV. Of that relaxation, 0.35 eV is the correction for the cell's size, mostly for the ions' polarisation beyond it. The motion and its forces are only those within the cell. An atom moves by 1.5 Å or more, even to the nearest copy of the final structure. Any error in HSE06's gap passes into these energies. So this capture's relaxation probably includes a step from one well to another, which one pair of parabolas doesn't describe, and no phonon energy, Huang–Rhys factor, barrier or width is given. This isn't the light of a transition within Gd's own d or f shells, which wasn't calculated. This hybrid's light, as it's calculated here, wasn't checked against measurement.", "The 4f electrons of Gd are held in the core, so any band edge, level or trapping that they would bring is left out. That near the conduction-band bottom, and at so high a charge, (−1/−3) may not lie in the gap at all, given the error of the correction for the cell's size. The search stops at a charge of −3, though the defect may have room for more electrons. So a level may be missing where the Fermi level is high.", "In the study in r²SCAN, the last electron at a charge of −3 is bound hardly more deeply, if at all, than one that traps itself in the perfect crystal, which gains perhaps 0.28 eV with its self-interaction avoided. So it may belong or pass to the host, and that charge may not be stable. HSE06 often makes so wide a gap too narrow, by a few tenths of an eV or, in the widest, by over 2 eV, so levels may lie further from one edge or both than is given, and one just inside the true gap may be missed.", "The search can miss holes that are trapped on separate anions, and the hybrid was given a further start for them only where its notes say so, on one choice of atoms. So a state with several holes may lie lower than any here, by some tenths of an eV or more, which would move or add levels on the valence band's side.", "At a charge of 0 and +1 it has moved so far that it is really an interstitial beside a vacancy.", "This Gd has its usual valence at a charge of −1, so at −3 the last electrons may be trapped on the host's atoms beside it."], "on DD-RSH-CAM": ["Our DFT code then relaxed the perfect cell and seven of the defect's structures in DD-RSH-CAM, on the same lattice. The perfect cell's atoms moved by up to 0.01 Å, which gained 0.00 eV, and the defect's structures were given the same moves beforehand. The valence-band top and the gap of 6.87 eV are DD-RSH-CAM's by our DFT code for the crystal's own cell, whose atoms were relaxed likewise, but on a k-mesh and with its symmetry kept. That hardly changed the gap. DD-RSH-CAM's share of exact exchange falls from 100% at short range to 25% at long range, which is the inverse of the crystal's electronic permittivity, and is half way between at 0.3 Å.", "The study in r²SCAN has these doubts. At a charge of +2 the last hole lies on the host, is repelled by the defect, and is bound by less than the valence-band top moves from r²SCAN to HSE06, so that charge isn't counted. At a charge of +1, but for the move of the valence-band top to HSE06's, holes are bound hardly more deeply than in the perfect crystal, if at all, and may lie on the host. So that charge isn't counted. Whether a charge more positive than 0 is stable isn't known, since that turns on an energy that this method can't give. The hybrid started only from its structures, so a level beside a charge of +1 isn't settled here either.", "A charge of +2 isn't counted, since in r²SCAN the last carrier at +2 lies on the host, and is repelled by the defect.", "At each structure's end our DFT code searched for a lower electronic state, with the net spin free. The atoms were held in that search, so it can miss a state that is lower only once they have moved. For the states that count it found none more than 0.03 eV lower.", "With r²SCAN, VASP also relaxed the states that are stable or nearly so in a larger supercell, of 168 atoms whose images lie 13.2 Å apart, and corrected them likewise. That changed their energies by +0.11 eV at +1, +0.05 eV at 0, −0.08 eV at −1, −0.08 eV at −2 and +0.10 eV at −3. One more state was run in that cell, but at a charge of +2, a carrier that was held in the first cell didn't stay localised there by our test, which can be too strict, so its energy is less sure. DD-RSH-CAM wasn't run in that cell, and its energies at those charges are given the same changes. A still larger cell might move a level by up to as much again, either way. Any other charge takes the change of the nearest one that was repeated.", "As the Fermi level rises through the gap, the defect's charge seems to go from +2 to +1, then 0, then −1, then −3. (+2/+1) isn't settled, and came out 0.64 eV above the valence-band top and 6.23 eV below the conduction-band bottom. (+1/0) isn't settled, and came out 1.08 eV above the valence-band top and 5.79 eV below the conduction-band bottom. (0/−1) lies 1.60 eV above the valence-band top and 5.28 eV below the conduction-band bottom. (−1/−3) lies 6.46 eV above the valence-band top and 0.42 eV below the conduction-band bottom. It takes more than one electron at once (negative U), and there the charge −2 lies 0.10 eV higher.", "Counting from the valence-band top, the study from r²SCAN's energies, in HSE06's gap of 5.8 eV, has (+2/+1) at 0.13 eV; (+1/0) at 0.59 eV; (0/−1) at 1.27 eV. That puts (+2/+1) 5.64 eV, (+1/0) 5.18 eV and (0/−1) 4.50 eV below HSE06's conduction-band bottom. Not all of that study's levels are settled.", "At a charge of −1, it has 4 N at 2.14 Å, where Si had 4 N at 1.73 Å. At a charge of 0, with one unpaired electron and 71% of the atoms' spin on one N, it has 4 N at 2.22 to 2.45 Å, where Si had 4 N at 1.73 Å (of which 1 N is now 3.98 Å away), and lies 2.2 Å off the site. At a charge of +1, with two unpaired electrons and 72% of the atoms' spin on one N, it has 4 N at 2.23 to 2.43 Å, where Si had 4 N at 1.73 Å (of which 1 N is now 4.14 Å away), and lies 2.2 Å off the site. At a charge of −3, it has 5 N at 2.14 to 2.55 Å, where Si had 4 N at 1.73 Å. At a charge of +2, with three unpaired electrons and 71% of the atoms' spin on two N, it has 5 N at 2.25 to 2.69 Å, where Si had 4 N at 1.73 Å (of which 1 N is now 4.27 Å away), and lies 2.3 Å off the site.", "The defect's own relaxation in DD-RSH-CAM gained 0.17 eV at +3, 0.27 eV at +2, 0.07 eV at +1, 0.02 eV at 0, 0.01 eV at −1, 0.02 eV at −2 and 0.03 eV at −3.", "At a charge of 0 the defect can capture an electron from the conduction-band bottom, which frees 5.28 eV. The atoms then rearrange, by 26.2 amu^½ Å in mass-weighted distance, and give 1.93 eV to phonons, so the emission peaks at 3.35 eV. Of that relaxation, 0.36 eV is the correction for the cell's size, mostly for the ions' polarisation beyond it. The motion and its forces are only those within the cell. An atom moves by 1.5 Å or more, even to the nearest copy of the final structure. Any error in DD-RSH-CAM's gap passes into these energies. So this capture's relaxation probably includes a step from one well to another, which one pair of parabolas doesn't describe, and no phonon energy, Huang–Rhys factor, barrier or width is given. This isn't the light of a transition within Gd's own d or f shells, which wasn't calculated. This hybrid's light, as it's calculated here, wasn't checked against measurement.", "The 4f electrons of Gd are held in the core, so any band edge, level or trapping that they would bring is left out. The search stops at a charge of −3, though the defect may have room for more electrons. So a level may be missing where the Fermi level is high.", "In the study in r²SCAN, the last electron at a charge of −3 is bound hardly more deeply, if at all, than one that traps itself in the perfect crystal, which gains perhaps 0.28 eV with its self-interaction avoided. So it may belong or pass to the host, and that charge may not be stable.", "The search can miss holes that are trapped on separate anions, and the hybrid was given a further start for them only where its notes say so, on one choice of atoms. So a state with several holes may lie lower than any here, by some tenths of an eV or more, which would move or add levels on the valence band's side.", "At a charge of 0, +1 and +2 it has moved so far that it is really an interstitial beside a vacancy.", "This Gd has its usual valence at a charge of −1, so at −3 the last electrons may be trapped on the host's atoms beside it."]}, "run_times": ["HSE06 single point, with a search for lower states, in our DFT code (84 atoms): 217 s on 8 vCPUs (AMD EPYC).", "HSE06 relaxation, with a search for lower states, in our DFT code, 6 runs (84 atoms): 79 to 785 s each on 8 vCPUs (AMD EPYC, Intel Xeon).", "HSE06 band edges of the host in our DFT code (14 atoms): 9 s on 16 vCPUs (AMD EPYC).", "HSE06 relaxation of the host's own cell in our DFT code (14 atoms): 15 s on 8 vCPUs (AMD EPYC).", "HSE06 band edges of the host in our DFT code (14 atoms): 36 s on 8 vCPUs (Intel Xeon).", "HSE06 relaxation, with a search for lower states, in our DFT code, 2 runs (84 atoms): 14 to 18 s each on one H200.", "DD-RSH-CAM single point, with a search for lower states, in our DFT code (84 atoms): 264 s on 8 vCPUs (AMD EPYC).", "DD-RSH-CAM relaxation, with a search for lower states, in our DFT code, 4 runs (84 atoms): 142 to 1,135 s each on 8 vCPUs (AMD EPYC, Intel Xeon).", "DD-RSH-CAM band edges of the host in our DFT code (14 atoms): 12 s on 16 vCPUs (AMD EPYC).", "DD-RSH-CAM relaxation of the host's own cell in our DFT code (14 atoms): 55 s on 8 vCPUs (Intel Xeon).", "DD-RSH-CAM band edges of the host in our DFT code (14 atoms): 49 s on 8 vCPUs (Intel Xeon).", "DD-RSH-CAM relaxation, with a search for lower states, in our DFT code (84 atoms): 44 s on one H100.", "DD-RSH-CAM relaxation, with a search for lower states, in our DFT code, 3 runs (84 atoms): 34 to 36 s each on one H200.", "HSE06 single point, with a search for lower states, in our DFT code (84 atoms): 12 s on one H200.", "DD-RSH-CAM single point, with a search for lower states, in our DFT code (84 atoms): 17 s on one H200.", "HSE06 single point of a reference in our DFT code, 2 runs (2 atoms): 13 to 35 s each on 8 vCPUs (AMD EPYC).", "r²SCAN single point, with a search for lower states, in our DFT code, 5 runs (84 atoms): 31 to 171 s each on 8 vCPUs (AMD EPYC, Intel Xeon).", "r²SCAN single point of a reference in our DFT code, 2 runs (2 atoms): 3 to 4 s each on 8 vCPUs (AMD EPYC).", "G₀W₀ of the host in our DFT code (14 atoms): 8 s on 16 vCPUs (AMD EPYC).", "G₀W₀ of a doped supercell in our DFT code (84 atoms): 51 s on 16 vCPUs (AMD EPYC)."]}